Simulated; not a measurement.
{"formula": "Y6MgZn2", "space_group": "Immm", "property": "magnetic ground state among collinear orders", "method": {"name": "r²SCAN", "program": "dft", "known_error": "On metals with no moment on V to Ni or in an f shell in our tests, it told rightly whether a magnet has a net moment or is an antiferromagnet in 4 of 7, gave moments to 7 of 18 that have no magnetic order, and made weak magnets' moments several times too large. Its competing phases and elements may have used any of our builds. Put on one zero, their energies agreed within 0.13 meV per atom in nine of ten, but about one magnetic run in fifty ended in another state."}, "values": {"magnetic_order": "none", "kind_of_order_is_decided_in_this_method": true, "net_moment_μB_per_formula_unit": 0.0}, "structure": {"cell": {"a": 9.785, "b": 9.956, "c": 10.324}, "sites": [["Y", "8l", 0, 0.2899, 0.3163], ["Y", "8m", 0.2053, 0, 0.2389], ["Y", "8n", 0.1835, 0.2774, 0], ["Mg", "2a", 0, 0, 0], ["Mg", "2c", 0.5, 0.5, 0], ["Zn", "4e", 0.364, 0, 0], ["Zn", "4j", 0.5, 0, 0.3785]], "relaxed_in": "r²SCAN", "starting_structure": "a calculated one from the Alexandria database"}, "ground_state": {"method": "r²SCAN", "program": "dft", "energy_above_hull_meV_per_atom": 39}, "notes_on_the_results": {"notes": ["No lower state came from starting with parallel or opposed spins."]}}